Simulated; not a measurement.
{"formula": "ZnGa2S4", "space_group": "I-4", "property": "spin–orbit splittings at the band edges", "method": {"name": "r²SCAN with spin–orbit coupling", "program": "dft", "known_error": "In our tests on 11 semiconductors with no atom heavier than tellurium, r²SCAN's split-off energies were typically 5% under the measured ones (in Carrier and Wei, arXiv:cond-mat/0403409), while its gaps are usually too narrow, and its spin splittings have had only one test against measurement (Sakano et al., arXiv:1205.3005)."}, "notes": ["The bands, and so the gap, were made self-consistent with spin–orbit coupling, with no atom moved.", "The remaining notes are on the crystal's structure and ground state.", "The gap in r²SCAN is typically 20 to 30% too narrow, by our tests."], "structure": {"cell": {"a": 5.312, "c": 10.394}, "sites": [["Zn", "2a", 0, 0, 0], ["Ga", "2b", 0, 0, 0.5], ["Ga", "2c", 0, 0.5, 0.25], ["S", "8g", 0.241, 0.2503, 0.6301]], "relaxed_in": "r²SCAN", "starting_structure": "a calculated one from the Materials Project"}, "values": {"r²SCAN_gap_without_the_coupling_eV": 2.93, "r²SCAN_gap_with_the_coupling_eV": 2.9, "valence_top_at": "Γ", "conduction_bottom_at": "Γ", "valence_split_off_energy_eV": 0.075, "valence_spin_splitting_meV": 0, "conduction_spin_splitting_meV": 0, "conduction_spin_splitting_coefficient_α_eV_Å": "under 0.05"}, "ground_state": {"method": "r²SCAN", "program": "dft", "energy_above_hull_meV_per_atom": 0, "magnetic_order": "none"}, "notes_on_the_results": {"notes": ["Without the coupling, the valence edge at Γ has three levels within 3.7 meV. With it, the second pair of levels there lies 2.7 meV lower than the first, and the third 76 meV lower. That fits one threefold level which the crystal field has split, with a split-off energy of 75 meV, though the levels' orbitals weren't examined.", "Without the coupling, the conduction edge isn't a threefold level that lies clear of the other bands, so it gets no split-off energy.", "Spins at the valence edge: the band's two branches lie within 1 meV of each other. At Γ the level is fourfold, or nearly, so no one Rashba coefficient describes it.", "Spins at the conduction edge: the band's two branches lie within 1 meV of each other. Near Γ they have no splitting that is linear in k, or one with a coefficient under 0.05 eV Å."]}, "run_times": {"this_property": ["r²SCAN+SOC single point with band energies (7 atoms, 75 k-points, with a search for the band edges): 32 s on 16 vCPUs (Intel Xeon)."]}}